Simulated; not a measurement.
{"formula": "In2Te3", "space_group": "Imm2", "property": "relaxed structure and ground state", "method": {"name": "vdW-DF-cx", "program": "VASP 6.6.1", "in_general": "The crystal is relaxed with density functional theory in VASP, a plane-wave PAW code, using vdW-DF-cx, a nonlocal van der Waals functional, with spin. DFT starts from a learned potential's guess (PET-MAD or PET-OMat) where that lies near the starting structure, and from the starting structure too where the guess goes far. A few collinear magnetic orders are tried wherever a moment survives, and the relaxation keeps the starting symmetry unless such an order lowers it. All this is at 0 K, for perfectly ordered crystals, without zero-point energy, spin–orbit coupling or a Hubbard U. VASP gives the energies, forces and stresses, and our own optimiser moves the atoms and the cell, with the stress corrected for the finite cutoff.", "caveats": ["Spin–orbit coupling, which is left out, may narrow or close this gap. In our tests on 257 tellurides, pooled over methods from PBE and r²SCAN to hybrids and G₀W₀, it took 0.2 eV off the gap in the median, and up to 0.6.", "The real crystal is zinc blende with a third of its In sites empty, at random or in a large superstructure. This is a small ordered model of it, in Imm2."]}, "values": {"volume_Å3_per_atom": 35.2, "density_g_per_cm3": 5.78, "formation_energy_eV_per_atom": -0.232, "band_gap_eV": 0.08, "least_direct_gap_eV": 0.11, "magnetic_order": "none"}, "structure": {"cell": {"a": 4.362, "b": 13.089, "c": 6.166}, "sites": [["In", "4d", 0, 0.1602, 0], ["Te", "2a", 0, 0, 0.2894], ["Te", "4d", 0, 0.3552, 0.2008]], "relaxed_in": "vdW-DF-cx", "starting_structure": "a calculated one from the Materials Project", "before_relaxation": {"space_group": "Imm2", "cell": {"a": 4.474, "b": 13.414, "c": 6.449}, "sites": [["In", "4d", 0, 0.1613, 0], ["Te", "2a", 0, 0, 0.2669], ["Te", "4d", 0, 0.3476, 0.2166]]}}, "notes_on_the_results": {"notes": ["Relaxed In₂Te₃: space group Imm2, 5 atoms in the primitive cell, 35.20 Å³ per atom, 5.78 g/cm³", "Neighbours: In has 4 Te (1 at 2.75, 1 at 2.84 and 2 at 2.86 Å) [InTe₄ tetrahedron, angles 99 to 114°]. Te1 has 2 In at 2.75 Å (99° apart). Te2 has 3 In (1 at 2.84 and 2 at 2.86 Å).", "Formation energy: −0.232 eV per atom, from tetragonal In (space group I4/mmm) and trigonal Te (space group P3_121).", "Magnetism: no moments survive from a start with parallel spins.", "Band gap (vdW-DF-cx): 0.08 eV, indirect, from the zone-boundary point k = (0, 1, 0) to Γ. The least direct gap is 0.11 eV, at Γ. Spin–orbit coupling, which is left out, may narrow or close this gap. In our tests on 257 tellurides, pooled over methods from PBE and r²SCAN to hybrids and G₀W₀, it took 0.2 eV off the gap in the median, and up to 0.6. Here k is in the reciprocal axes of the conventional cell."]}, "run_times": {"this_calculation": ["The learned potential PET-MAD, first guess at the structure, which DFT may not use (5 atoms): 16 s on 4 vCPUs (AMD EPYC).", "VASP, vdW-DF-cx single point (5 atoms, 24 k-points, spin-polarised, light settings): 21 s on 16 vCPUs (AMD EPYC).", "The learned potential PET-OMat, finite-difference Hessian to precondition DFT's relaxation, 2 runs (5 atoms): 11 to 13 s each on 4 vCPUs (AMD EPYC).", "VASP, vdW-DF-cx relaxation, 2 runs (5 atoms): 2.2 min (243 k-points, 3 steps) and 5.1 min (120 k-points, 5 steps) on 16 vCPUs.", "VASP, vdW-DF-cx single point with band energies (5 atoms, 243 k-points, bands at 130 k-points): 84 s on 16 vCPUs (Intel Xeon).", "Together these used 2.5 vCPU-hours."]}}